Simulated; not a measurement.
{"formula": "BaTeS3", "space_group": "Pnma", "property": "band gap under pressure", "method": {"name": "r²SCAN+rVV10, from cells of slightly less and more volume with the shape and atoms relaxed, at 0 K", "program": "dft", "known_error": "In our tests of r²SCAN on nine mostly stiff crystals without moments, the gap's dE/d ln V was on average 1.0 eV from the measured one and its dE/dP 7 meV per GPa, though a soft crystal's error per GPa can be many times that."}, "notes": ["The slopes leave out spin–orbit coupling, which can change them.", "The remaining notes are on the crystal's structure and ground state.", "The gap in r²SCAN+rVV10 is typically 20 to 30% too narrow, by our tests."], "caution": "Some of these results are doubtful; see the notes after them.", "structure": {"cell": {"a": 7.435, "b": 6.912, "c": 10.981}, "sites": [["Ba", "4c", 0.245, 0.25, 0.0869], ["Te", "4c", 0.4767, 0.25, 0.7552], ["S", "4c", 0.1309, 0.25, 0.5556], ["S", "8d", 0.1232, 0.514, 0.8416]], "relaxed_in": "r²SCAN+rVV10", "starting_structure": "a calculated one from the Materials Project"}, "values": {"gap_slope_with_pressure_meV_per_GPa": -25.1, "gap_slope_with_log_volume_eV": 0.77, "least_direct_gap_slope_with_log_volume_eV": 0.75, "hydrostatic_bulk_modulus_GPa": 30.8}, "ground_state": {"method": "r²SCAN+rVV10", "program": "dft", "energy_above_hull_meV_per_atom": 0, "band_gap_eV": 2.12, "band_gap_with_spin_orbit_eV": 2.09, "magnetic_order": "none"}, "notes_on_the_results": {"notes": ["With 2% less and more volume (steps of 0.02 in ln V), and the shape and atoms relaxed, the pressure changes by +0.65 and −0.58 GPa, which is a bulk modulus of 30.8 GPa. Each 1% of volume changes a by 0.48%, b by 0.27% and c by 0.26%.", "The r²SCAN+rVV10 gap changes by −15 meV when squeezed and by +16 meV when stretched, so dE/d ln V is 0.77 eV and dE/dP is −25.1 meV per GPa.", "The least direct gap changes by −15 meV when squeezed and by +15 meV when stretched, so its dE/d ln V is 0.75 eV and its dE/dP is −24.3 meV per GPa.", "A slope of under 1 eV in the volume is within the method's error, so even its sign is unsure."]}, "run_times": {"this_property": ["r²SCAN+rVV10 relaxation in a fixed cell, 8 runs (20 atoms, 72 k-points): from 17 s (3 steps) to 25 s (5 steps) on 16 vCPUs (AMD EPYC), summing to 2.6 min.", "r²SCAN+rVV10 single point with band energies, 3 runs (20 atoms, bands at 38 k-points): from 11 s (24 k-points) to 14 s (18 k-points) on 16 vCPUs (AMD EPYC), summing to 38 s.", "Together these used 52 vCPU-minutes."]}}